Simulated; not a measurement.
{"formula": "Ni5Pt3", "space_group": "Cmmm", "property": "relaxed structure and formation energy", "method": {"name": "r²SCAN", "program": "dft", "known_error": "On magnetic metals in our tests, it missed measured formation enthalpies by 0.08 eV per atom and volumes by 2% on average. Its competing phases and elements may have used one too. Put on one zero, their energies agreed within 0.13 meV per atom in nine of ten, but about one magnetic run in fifty ended in another state."}, "notes": ["A learned potential took the relaxation's first steps, and DFT finished it. No distortion of lower symmetry was looked for, except any that an order of spins or orbitals brings, so the crystal may be unstable against one.", "The values with spin–orbit coupling rest on a further run, with no atom moved and the spins started along c. All the others leave it out.", "The hull is built from a list of measured and predicted phases of these elements, in the same method. Most of those were relaxed by a learned potential and then loosely by DFT, which in a few left the potential's cell as it was.", "In our tests the cohesive energies of 22 transition metals missed by 0.4 eV per atom on average, and a compound carries its elements' errors in proportion.", "The states at the Fermi level are averaged over about 0.1 eV.", "A label such as Ni1 counts that element's sites, in the structure's order.", "The formation energy is relative to ferromagnetic fcc Ni and fcc Pt.", "Our list of phases has no other structure of this formula, so none was compared.", "r²SCAN can give a metal moments that are too large, or that the real one lacks, and can choose the wrong order."], "structure": {"cell": {"a": 7.197, "b": 7.467, "c": 3.736}, "sites": [["Ni", "2a", 0, 0, 0], ["Ni", "4e", 0.25, 0.25, 0], ["Ni", "4h", 0.2504, 0, 0.5], ["Pt", "2b", 0.5, 0, 0], ["Pt", "4j", 0, 0.2387, 0.5]], "relaxed_in": "r²SCAN", "before_relaxation": {"source": "a calculated one from the Alexandria database", "space_group": "Cmmm", "cell": {"a": 7.344, "b": 7.531, "c": 3.729}, "sites": [["Ni", "2a", 0, 0, 0], ["Ni", "4e", 0.25, 0.25, 0], ["Ni", "4h", 0.2499, 0, 0.5], ["Pt", "2b", 0.5, 0, 0], ["Pt", "4j", 0, 0.2387, 0.5]]}}, "values": {"formation_energy_eV_per_atom": -0.097, "energy_above_hull_meV_per_atom": 13, "cohesive_energy_eV_per_atom": 5.14, "band_gap_eV": 0.0, "states_at_fermi_level_per_eV_per_atom": 1.24, "unenhanced_sommerfeld_coefficient_mJ_per_K2_per_mol_of_atoms": 2.93, "density_g_per_cm3": 14.54, "volume_Å3_per_atom": 12.55, "magnetic_order": "ferromagnetic", "kind_of_order_is_decided_in_this_method": true, "net_moment_μB_per_formula_unit": 5.46, "formation_energy_with_spin_orbit_eV_per_atom": -0.091, "band_gap_with_spin_orbit_eV": 0.0, "states_at_fermi_level_with_spin_orbit_per_eV_per_atom": 1.26, "dimensions_of_bonding": 3, "is_polar": false, "nearest_neighbours_Å": {"Ni–Pt": 2.53}, "neighbours": {"Ni1": "4 Pt at 2.58 Å and 8 Ni (4 at 2.59 and 4 at 2.60 Å) [cuboctahedron]", "Ni2": "6 Pt at 2.59 Å and 6 Ni (2 at 2.59 and 4 at 2.64 Å) [cuboctahedron]", "Ni3": "6 Pt (2 at 2.53, 2 at 2.59 and 2 at 2.65 Å) and 6 Ni (2 at 2.60 and 4 at 2.64 Å) [cuboctahedron]", "Pt1": "8 Ni at 2.59 Å and 4 Pt at 2.70 Å [cuboctahedron]", "Pt2": "10 Ni at 2.53 to 2.65 Å and 2 Pt at 2.70 Å [cuboctahedron]"}, "lowest_mixture_of_other_formulas": [{"formula": "Ni3Pt", "space_group": "Pm-3m", "share_of_atoms": 0.5, "formation_energy_eV_per_atom": -0.09, "structure_is_from": "the Materials Project"}, {"formula": "NiPt", "space_group": "P4/mmm", "share_of_atoms": 0.5, "formation_energy_eV_per_atom": -0.132, "structure_is_from": "the Materials Project"}], "energy_above_that_mixture_meV_per_atom": 13}, "notes_on_the_results": {"notes": ["The relaxed crystal is itself among the listed phases, one from Alexandria."]}, "run_times": {"relaxation_and_ground_state": ["The learned potential PET-OMat, first guess at the structure, which DFT may not use (8 atoms): 10 s on 4 vCPUs (AMD EPYC).", "r²SCAN single point, 7 runs (8 atoms): from 7 s (90 k-points, spin-polarised) to 22 s (448 k-points, spin-polarised, light settings) on 4 vCPUs (AMD EPYC), summing to 1.7 min.", "r²SCAN single point, 25 runs (spin-polarised): from 14 s (16 atoms, 216 k-points, light settings) to 69 s (16 atoms, 6×6×6 k-mesh, light settings) on 16 vCPUs (AMD EPYC), summing to 12 min.", "r²SCAN relaxation (8 atoms, 350 k-points, spin-polarised, 5 steps): 14 s on 16 vCPUs (AMD EPYC).", "r²SCAN single point, 8 runs (8 atoms, 448 k-points, spin-polarised, light settings): 37 s to 1.8 min each on 4 vCPUs (AMD EPYC), summing to 8.1 min.", "r²SCAN single point, 3 runs (8 atoms, 448 k-points, spin-polarised, light settings): 34 to 77 s each on 16 vCPUs (AMD EPYC), summing to 3.0 min.", "r²SCAN relaxation (16 atoms, 450 k-points, spin-polarised, 6 steps): 7.4 min on 16 vCPUs (AMD EPYC).", "r²SCAN single point with band energies (8 atoms, 900 k-points, bands at 347 k-points, spin-polarised): 23 s on 16 vCPUs (AMD EPYC).", "r²SCAN single point with density of states (8 atoms, 216 k-points, 1,728-point k-mesh for the density of states, spin-polarised): 14 s on 16 vCPUs (AMD EPYC).", "r²SCAN+SOC single point with density of states (8 atoms, 216 k-points, 1,728-point k-mesh for the density of states): 2.1 min on 16 vCPUs (AMD EPYC).", "Together these used 7.4 vCPU-hours."]}}